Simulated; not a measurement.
{"formula": "Mg4PdAg2In", "space_group": "R-3m", "property": "optical response and colour of a metal", "method": {"name": "r²SCAN", "program": "dft", "known_error": "In our tests on 21 metals, its reflectance near 633 nm missed the measured one by 4 percentage points in the median, but by 19 to 28 in copper, TiN and AuAl₂, and in an earlier test by 38 in VN."}, "notes": ["The spectrum is that of independent particles, without local fields or spin–orbit coupling. The free electrons' damping isn't calculated, but taken as 0.1 eV. The transitions between bands are smeared by 0.1 eV, and their lifetimes, which would smooth peaks and dips, are left out.", "A reflectance is a flat surface's at normal incidence, and the colour is that of its mirror reflection in daylight. They and ε are means over polarisations. The film is free-standing and has that mean ε, and the sunlight is AM1.5G. The sphere is far smaller than the wavelength, and a value for a range is a mean over photon energy.", "r²SCAN puts the filled d bands of Ag too high, so any transitions from them begin too low, in a true metal by some tenths of an eV.", "The lowest plasmon is taken as the first energy at which ε₁ rises through zero with an ε₂ under 2, or under 5 if that zero is sharp. The strongest peak of energy loss can lie far higher. Over 8 eV ε₁ often grazes zero, so the plasmon can be many eV wide, and another zero could have counted. Its energy hasn't been tested against measurement."], "structure": {"cell": {"a": 4.681, "c": 23.27}, "sites": [["Mg", "6c", 0, 0, 0.1165], ["Mg", "6c", 0, 0, 0.3688], ["Pd", "3a", 0, 0, 0], ["Ag", "6c", 0, 0, 0.2496], ["In", "3b", 0, 0, 0.5]], "relaxed_in": "r²SCAN", "starting_structure": "a calculated one from the Alexandria database"}, "values": {"unscreened_plasma_energy_of_free_electrons_eV": 7.28, "least_unscreened_plasma_energy_over_polarisations_eV": 7.06, "polarisation_of_plasmon_and_onset": "none, as they are those of the mean ε", "lowest_plasmon_eV": 10.4, "interband_onset_eV": null, "reflectance_percent": {"450 nm": 79, "550 nm": 82, "633 nm": 80, "650 nm": 79}, "permittivity_at_633_nm": {"ε1": -27, "ε2": 23}, "interband_ε2": {"0.5 eV": 51, "0.75 eV": 28, "1 eV": 17, "1.25 eV": 18, "1.5 eV": 31, "2 eV": 20, "3 eV": 5.1, "5 eV": 2.5}, "plasmonic_quality_−ε1/ε2_at_633_nm": 1.1, "colour_CIELAB": {"L*": 92, "a*": -2, "b*": 1, "C*": 2}, "sunlight_absorbed_by_an_opaque_piece_percent": 22, "daylight_through_a_10_nm_film_percent": 20, "width_of_hyperbolic_range_eV": 0.0, "absorption_of_a_small_sphere_in_water_um2_per_um3": {"400 to 700 nm": 12, "700 to 1350 nm": 3.6}, "mean_interband_ε2_from_800_to_2500_nm": 26}, "ground_state": {"method": "r²SCAN", "program": "dft", "energy_above_hull_meV_per_atom": 22, "magnetic_order": "none"}, "notes_on_the_results": {"notes": ["The free electrons' plasma energy is 7.28 eV (7.4 across c and 7.1 along c). With the transitions between bands, the lowest plasmon lies at 10.40 eV, where the mean ε₁ rises through zero and ε₂, with the free electrons' part, is 1.2.", "Up to 8 eV, the mean ε₂ of the transitions between bands has a local peak of 37 at 1.7 eV. It is already over 1 at 0.3 eV, the lowest energy that is looked at, so no onset is given. A clear window, in which it stays under 1 just above the plasmon, is looked for only where the plasmon lies under 5 eV.", "The absorption of a small sphere of it in water has no strong, clear peak between 0.5 and 5 eV, but rises to 204 μm² per μm³ by 5 eV. The sphere's plasmon needs ε₁ near −3.5 and a small ε₂."]}, "run_times": {"this_property": ["r²SCAN single point with independent-particle optics (8 atoms, 500 k-points, 105 bands, k·p interpolation between the k-points): 69 s on 4 vCPUs (AMD EPYC)."]}}